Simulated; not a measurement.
{"formula": "RuIr2Te6", "space_group": "C2/m", "property": "relaxed structure and formation energy", "method": {"name": "r²SCAN", "program": "our DFT code", "known_error": "On compounds other than oxides and halides in our tests, it missed measured formation enthalpies by 0.06 eV per atom and volumes by 1.6% on average. Its competing phases and elements may have used any of our builds. Put on one zero, their energies agreed within 0.13 meV per atom in nine of ten, but about one magnetic run in fifty ended in another state."}, "notes": ["A learned potential took the relaxation's first steps, and DFT finished it. No distortion of lower symmetry was looked for, except any that an order of spins or orbitals brings, so the crystal may be unstable against one.", "The values with spin–orbit coupling rest on a further run, with no atom moved. All the others leave it out. In our tests on six compounds, our DFT code and VASP differed by 0.01 eV per atom on average in the coupling's effect on the formation energy.", "The hull is built from a list of measured and predicted phases of these elements, in the same method. Most of those were relaxed by a learned potential and then loosely by DFT, which in a few left the potential's cell as it was.", "In our tests the cohesive energies of 22 transition metals missed by 0.4 eV per atom on average, and a compound carries its elements' errors in proportion.", "A label such as Te1 counts that element's sites, in the structure's order.", "The formation energy is relative to hcp Ru, fcc Ir and trigonal Te.", "Our list of phases has no other structure of this formula, so none was compared."], "caution": "Some of these results are doubtful; see the notes after them.", "values": {"formation_energy_eV_per_atom": -0.347, "energy_above_hull_meV_per_atom": 16, "cohesive_energy_eV_per_atom": 4.14, "band_gap_eV": 0.0, "states_at_fermi_level_per_eV_per_atom": 0.14, "unenhanced_sommerfeld_coefficient_mJ_per_K2_per_mol_of_atoms": 0.34, "density_g_per_cm3": 9.61, "volume_Å3_per_atom": 24.03, "magnetic_order": "none", "formation_energy_with_spin_orbit_eV_per_atom": -0.332, "band_gap_with_spin_orbit_eV": 0.0, "states_at_fermi_level_with_spin_orbit_per_eV_per_atom": 0.13, "dimensions_of_bonding": 3, "is_polar": false, "nearest_neighbours_Å": {"Ir–Te": 2.61, "Ru–Te": 2.65}, "neighbours": {"Ru": "6 Te at 2.65 Å [RuTe₆ octahedron, angles 81 to 99°]", "Ir": "6 Te at 2.61 to 2.75 Å [IrTe₆ octahedron, angles 80 to 99°]", "Te1": "2 Ir at 2.64 Å, 1 Ru at 2.65 Å and 1 Te at 3.17 Å", "Te2": "3 Ir (2 at 2.68 and 1 at 2.75 Å) and 1 Te at 3.17 Å", "Te3": "1 Ir at 2.61 Å, 2 Ru at 2.65 Å and 1 Te at 2.93 Å"}, "lowest_mixture_of_other_formulas": [{"formula": "IrTe2", "space_group": "Pnma", "share_of_atoms": 0.667, "formation_energy_eV_per_atom": -0.346, "structure_is_from": "the Materials Project"}, {"formula": "RuTe2", "space_group": "Pnnm", "share_of_atoms": 0.333, "formation_energy_eV_per_atom": -0.398, "structure_is_from": "the Materials Project"}], "energy_above_that_mixture_meV_per_atom": 16}, "structure": {"cell": {"a": 19.938, "b": 4.027, "c": 5.388, "beta": 91}, "sites": [["Ru", "2a", 0, 0, 0], ["Ir", "4i", 0.3409, 0, 0.4878], ["Te", "4i", 0.1191, 0, 0.7898], ["Te", "4i", 0.2157, 0, 0.2636], ["Te", "4i", 0.4573, 0, 0.7185]], "relaxed_in": "r²SCAN", "before_relaxation": {"source": "a calculated one, made by putting other elements into a structure from the Materials Project or the Crystallography Open Database and relaxing it with the learned potential PET-OMat", "space_group": "C2/m", "cell": {"a": 19.963, "b": 4.068, "c": 5.429, "beta": 90.53}, "sites": [["Ru", "2a", 0, 0, 0], ["Ir", "4i", 0.3405, 0, 0.4888], ["Te", "4i", 0.1183, 0, 0.7861], ["Te", "4i", 0.2165, 0, 0.265], ["Te", "4i", 0.4571, 0, 0.7228]]}}, "notes_on_the_results": {"notes": ["The states at the Fermi level are averaged over about 0.1 eV. Its bands overlap so little that this average may be what gives it most of them, so they and the Sommerfeld coefficient are only rough.", "Through its 6 Te, Ru shares edges with 2 Ru, and corners with 8 Ir. Through its 6 Te, Ir shares edges with 4 Ir, and corners with 4 Ru.", "The IrTe₂ in the mixture lies 37 meV per atom below a measured form, which is in space group P-3m1 (COD 9009106).", "No lower state came from starting with parallel or opposed spins.", "It has no gap, as the valence and conduction bands overlap, by at least 0.17 eV.", "With spin–orbit coupling it has no gap, as the valence and conduction bands overlap by at least 0.11 eV. Without it there is none, as they overlap by at least 0.17 eV. The two overlaps come from different k-points, so a change in them needn't all be the coupling's.", "Its bands, in r²SCAN, touch or overlap only slightly, and that functional can close a real gap."]}, "run_times": {"relaxation_and_ground_state": ["The learned potential PET-MAD, first guess at the structure, which DFT may not use (9 atoms): 12 s on 4 vCPUs (Intel Xeon).", "Our DFT code, r²SCAN single point, 9 runs: from 8 s (9 atoms, 48 k-points, spin-polarised) to 46 s (9 atoms, 384 k-points) on 4 vCPUs (Intel Xeon), summing to 3.4 min.", "Our DFT code, r²SCAN single point, 2 runs (18 atoms, spin-polarised, light settings): 26 s (80 k-points) and 34 s (100 k-points) on 16 vCPUs (AMD EPYC).", "Our DFT code, r²SCAN relaxation, 2 runs (9 atoms): 14 s (80 k-points, 6 steps) and 22 s (200 k-points, 5 steps) on 4 vCPUs (Intel Xeon 6975P-C).", "Our DFT code, r²SCAN single point with band energies (9 atoms, 200 k-points, bands at 264 k-points): 18 s on 16 vCPUs (AMD EPYC).", "Our DFT code, r²SCAN single point with band energies, 2 runs (9 atoms, 200 k-points): 21 s (bands at 33 k-points) and 23 s (bands at 15 k-points) on 4 vCPUs (Intel Xeon Platinum 8488C).", "Our DFT code, r²SCAN single point with density of states (9 atoms, 100 k-points, 800-point k-mesh for the density of states): 90 s on 4 vCPUs (Intel Xeon Platinum 8375C).", "Our DFT code, r²SCAN+SOC single point with density of states (9 atoms, 100 k-points, 800-point k-mesh for the density of states): 13 s on one H100 GPU.", "Our DFT code, r²SCAN+SOC single point with band energies (9 atoms, 100 k-points, bands at 12 k-points): 35 s on 4 vCPUs (AMD EPYC 9R45).", "Together these used 49 vCPU-minutes and 13 s of an H100."]}}